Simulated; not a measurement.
{"formula": "Ti2Zn2Al", "space_group": "Cmmm", "property": "magnetic ground state among collinear orders", "method": {"name": "r²SCAN", "program": "dft", "known_error": "On metals with no moment on V to Ni or in an f shell in our tests, it told rightly whether a magnet has a net moment or is an antiferromagnet in 4 of 7, gave moments to 7 of 18 that have no magnetic order, and made weak magnets' moments several times too large. Its competing phases and elements may have used any of our builds. Put on one zero, their energies agreed within 0.13 meV per atom in nine of ten, but about one magnetic run in fifty ended in another state."}, "notes": ["The moments are spins alone, and a site's is that within a sphere whose radius is about 0.4 of its atom's shortest bond.", "r²SCAN can give a metal moments that are too large, or that the real one lacks, and can choose the wrong order."], "caution": "Some of these results are doubtful; see the notes after them.", "values": {"magnetic_order": "ferromagnetic", "kind_of_order_is_decided_in_this_method": false, "net_moment_μB_per_formula_unit": 1.71, "magnetisation_T": 0.26, "site_moments_μB": {"Ti": 0.68}, "spin_polarisation_at_fermi_level_percent": -2, "list_of_orders": [{"order": "parallel spins", "energy_meV_per_magnetic_atom": 0}, {"order": "spins opposed in none of the Ti–Ti pairs at 2.73 Å, none at 2.86 Å, all at 4.19 Å and half at 4.27 Å", "energy_meV_per_magnetic_atom": 0.6}, {"order": "spins opposed in none of the Ti–Ti pairs at 2.73 Å, none at 2.86 Å, none at 4.19 Å and all at 4.27 Å", "energy_meV_per_magnetic_atom": 4.8}, {"order": "spins opposed in none of the Ti–Ti pairs at 2.73 Å, half at 2.86 Å, none at 4.19 Å and none at 4.27 Å (0.5 μB on Ti)", "energy_meV_per_magnetic_atom": 12.5}, {"order": "spins opposed in all of the Ti–Ti pairs at 2.73 Å, none at 2.86 Å, all at 4.19 Å and half at 4.27 Å (0.5 μB on Ti)", "energy_meV_per_magnetic_atom": 20}]}, "structure": {"cell": {"a": 4.186, "b": 12.892, "c": 2.859}, "sites": [["Ti", "4i", 0, 0.1058, 0], ["Zn", "4j", 0, 0.2991, 0.5], ["Al", "2c", 0.5, 0, 0.5]], "relaxed_in": "r²SCAN", "starting_structure": "a calculated one from the Alexandria database"}, "ground_state": {"method": "r²SCAN", "program": "dft", "energy_above_hull_meV_per_atom": 21}, "notes_on_the_results": {"notes": ["By their coarse meshes of k-points, the list's energies can be several meV off.", "The polarisation is averaged over about 0.1 eV, and is negative since it favours the minority spin.", "The magnetic order is undecided, since the lowest states are too close to rank with confidence. One of them has opposed spins and no net moment, and the values are for another.", "No state is clearly lower than this one, of those found from 14 collinear starts. The list's distances and energies, per Ti, are from rougher runs with fewer k-points, on the structure relaxed from parallel spins. With the two compared states relaxed and with the full k-points, the best other state lies 0.2 meV per Ti lower. That is so slight that parallel spins are shown by convention. The list leaves out further states, from +14.9 up."]}}